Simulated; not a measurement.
{"formula": "Sr3Ir4Sn13", "space_group": "Pm-3n", "property": "Bader charges", "method": {"name": "r²SCAN, with Bader's analysis of the density", "program": "our DFT code", "known_error": "In our tests on over 100 crystals, our DFT code's and VASP's mean charges of an element differed by 0.01 e in the median, and by about 0.3 e at most, in perchlorates, where our DFT code's match a calculation with all the electrons."}, "notes": ["Sites are numbered by element in the order of the structure's list, and are given only where an element's atoms differ by 0.05 e or more.", "A Bader charge is not an oxidation state: in a salt it's usually smaller, and in an alloy it also counts how the atoms share the space.", "Our own script averages the atoms' charges, and gives any maximum of the density on a bond between two like atoms of a non-metal or metalloid to those atoms.", "Electrons between the atoms, as in an electride, count as an atom's unless the density has a maximum there.", "The values leave out spin–orbit coupling."], "values": {"mean_charges_e": {"Sr": 1.37, "Ir": -1.38, "Sn": 0.11}, "charges_of_unlike_sites_e": {"Sn1": -0.27, "Sn2": 0.14}, "mean_basin_volumes_Å3": {"Sr": 18.4, "Ir": 24.8, "Sn": 25.1}}, "structure": {"cell": {"a": 9.872}, "sites": [["Sr", "6c", 0.25, 0, 0.5], ["Ir", "8e", 0.25, 0.25, 0.25], ["Sn", "2a", 0, 0, 0], ["Sn", "24k", 0, 0.1524, 0.2989]], "relaxed_in": "r²SCAN", "starting_structure": "a calculated one from the Materials Project"}, "ground_state": {"method": "r²SCAN", "program": "our DFT code", "energy_above_hull_meV_per_atom": 0, "magnetic_order": "none"}, "run_times": {"this_property": ["Our DFT code, r²SCAN single point with Bader charges (40 atoms, 5×5×5 k-mesh): 48 s on 16 vCPUs (AMD EPYC)."]}}